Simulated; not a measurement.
{"material": "LaGaO₃/KSbO₃ on KTaO₃(001)", "family": "junctions of perovskite oxides", "design": {"substrate": "KTaO3", "face": "001", "first": "LaGaO3", "second": "KSbO3"}, "method": "PAW at 520 eV. Each layer is relaxed in r²SCAN as a strained bulk crystal. Its band edges are those of a dielectric-dependent hybrid, which is PBE0 with its share of exact exchange set once to the inverse of the layer's electronic permittivity in r²SCAN. r²SCAN adds the shifts from a finer k-mesh and from spin–orbit coupling. The potentials at the atoms of an r²SCAN superlattice line up the two layers, whose middles are held while the interfaces relax, and the barriers are the mean of its two interfaces'.", "check_against_measurements": {"summary": "The barrier for holes was compared with five measured junctions (Schafranek et al., 2011; Treske et al., 2015; Baniecki et al., 2017; Kim et al., 2019; Hoffmann et al., 2026), which are too few for a verdict. Two of the five are photoemission values that their authors think 0.3 and 0.4 eV too small, and two more junctions were left out since laboratories disagree. Its mean error was 0.58 eV in a value, more than the measured values' mean size of 0.34 eV, and 0.43 eV in a change between two junctions, which beats predicting no change (0.73 eV) only through one of the five. Two barriers calculated as 1.1 eV were measured as 0.16 and 0.30 eV, and one calculated as −0.54 eV as 0.15 eV. HSE06, which hadn't been chosen beforehand, did better on the same five, with 0.37 eV in a value and 0.16 eV in a change. The barrier for electrons did worse than predicting no change, with a mean error of 1.2 eV on six junctions, whose values were derived from valence offsets and gaps, or from tunnelling fits that their authors call underestimates (Kim et al., 2017 and 2019; Cho et al., 2021). Alloys and the gaps are unchecked.", "properties": {"barrier for holes": {"bar": "missed, with too few cases, an error in a change of 0.43 eV, against a bar of 0.35 and 0.73 for predicting no change, and an error in a value of 0.58 eV, against a bar of 0.17", "least_change_taken_as_resolved": "0.75 eV"}}, "failed": {"barrier for electrons": "an error in a change of 0.83 eV, against a bar of 0.13 and 0.27 for predicting no change"}}, "no_result": "A layer has next to no gap in r²SCAN, so it has no permittivity to set the hybrid by.", "run_times": ["r²SCAN relaxation of a strained layer in the DFT code, 4 runs (20 atoms): 24 to 43 s each on 16 vCPUs (AMD EPYC, Intel Xeon).", "r²SCAN bands and permittivity of a strained layer in the DFT code (20 atoms): 69 s on 16 vCPUs (AMD EPYC).", "r²SCAN bands and permittivity of a strained layer in the DFT code, with no result: 8 s on 16 vCPUs (AMD EPYC).", "r²SCAN relaxation of the superlattice (120 atoms): 616 s on 16 vCPUs (Intel Xeon)."]}